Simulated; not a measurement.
{"formula": "Li2MoF6", "space_group": "P4_2/mnm", "property": "lattice thermal conductivity", "of": {"temperature_K": 300}, "method": {"name": "harmonic phonons by finite displacements in r²SCAN+U", "program": "Our DFT code for the forces and phonopy 4.13 for the interpolation, with our own scripts for the force constants and sums", "known_error": "In our tests of r²SCAN, 11 of 136 crystals with a measured structure had an imaginary mode, and in 7 crystals whose lowest mode was at 20i to 73i cm⁻¹, VASP's lay within 9 cm⁻¹ of it."}, "notes": ["The remaining notes are on the crystal's structure and ground state.", "The gap in r²SCAN+U may be too narrow, but a U on Mo or W can also open a gap in a crystal that is really a metal.", "r²SCAN+U can choose the wrong magnetic order, or give one to a crystal that really has none."], "caution": "Some of these results are doubtful; see the notes after them.", "values": {"conductivity_W_per_m_K": null}, "structure": {"cell": {"a": 4.644, "c": 9.221}, "sites": [["Li", "4e", 0, 0, 0.3356], ["Mo", "2a", 0, 0, 0], ["F", "4f", 0.2971, 0.2971, 0], ["F", "8j", 0.3051, 0.3051, 0.3367]], "relaxed_in": "r²SCAN+U (U = 2.7 eV on Mo)", "starting_structure": "a measured one from the Crystallography Open Database"}, "ground_state": {"method": "r²SCAN+U", "program": "our DFT code", "energy_above_hull_meV_per_atom": 0, "magnetic_order": "ferromagnetic", "kind_of_order_is_decided_in_this_method": false}, "notes_on_the_results": {"notes": ["No conductivity was calculated, since the Boltzmann equation needs every phonon to be real.", "There are imaginary modes at 6 of the 6 wavevectors that were calculated. The lowest calculated mode is 898i cm⁻¹ at Γ. It has 92% of its kinetic energy on F. F moves furthest. So the crystal, as calculated, would distort at 0 K. But the noise in the force constants is put at 0.25 eV/Å², far above the usual. With a Hubbard U that can mean that the slightest shifts rearrange the electrons, so that the forces aren't proportional to them. The size of that frequency then means little.", "With a Hubbard U, so large an imaginary mode, beside unusually noisy force constants, probably means that the electrons' calculated state is itself unstable, or nearly so, to an order of charges or orbitals that its cell or symmetry leaves out. It then doesn't show that the real crystal distorts. So none of its frequencies counts as a value.", "The remaining notes are on the crystal's structure and ground state.", "The magnetic order is undecided, since the lowest states are too close to rank with confidence.", "The gap depends on the order: in r²SCAN+U and on the same k-points, another state, with opposed spins and no net moment, has a gap that is 0.08 eV wider."]}, "run_times": {"this_property": ["Our DFT code, r²SCAN+U single point (18 atoms, 128 k-points, spin-polarised): 22 s on 4 vCPUs (AMD EPYC).", "Our DFT code, r²SCAN+U single point, 41 runs (spin-polarised): from 40 s (18 atoms, 128 k-points) to 2.3 min (36 atoms, 64 k-points) on 16 vCPUs (AMD EPYC), summing to 58 min.", "Our DFT code, PBEsol+U single point, 5 runs (18 atoms, spin-polarised): from 8 s (32 k-points, light settings) to 15 s (192 k-points) on 4 vCPUs (AMD EPYC), summing to 50 s.", "Our DFT code, PBEsol+U search for the lowest filling of the orbitals, 2 runs (18 atoms, 18 k-points, spin-polarised, light settings): 5 to 33 s each on 4 vCPUs (AMD EPYC).", "Our DFT code, PBEsol+U relaxation (18 atoms, 75 k-points, spin-polarised, 6 steps): 18 s on 4 vCPUs (AMD EPYC).", "Our DFT code, PBEsol+U single point with band energies (18 atoms, 192 k-points, bands at 59 k-points, spin-polarised): 10 s on 16 vCPUs (AMD EPYC).", "Our DFT code, PBEsol+U single point with band energies (18 atoms, 192 k-points, bands at 12 k-points, spin-polarised): 18 s on 4 vCPUs (AMD EPYC).", "Our DFT code, PBEsol+U DFPT permittivity and Born charges with their ground state (18 atoms, 64 k-points, further k-points of its own for the field's response, spin-polarised): 44 s on 16 vCPUs (AMD EPYC).", "phonopy, phonon spectrum and thermal properties from given force constants (18 atoms): 3 s on 4 vCPUs (AMD EPYC).", "phonopy, phonon density of states from given force constants (18 atoms): 2 s on 4 vCPUs (AMD EPYC).", "Together these used 16 vCPU-hours."]}}